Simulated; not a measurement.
{"formula": "AgGaGeSe4", "space_group": "I-4", "property": "refractive index and optical absorption", "method": {"name": "r²SCAN+rVV10 by independent particles, moved to HSE06's gap, without excitons, local fields, phonons or spin–orbit coupling", "program": "dft", "known_error": "In our tests on 54 crystals with direct gaps over 1.2 eV, it missed the refractive index measured below the gap by 3% on average, while Abbe numbers were about a quarter too high, and absorption near the edge was often only half the measured."}, "notes": ["The onsets share the error of HSE06's gap. In our tests on 80 compounds of Cu or Ag, HSE06 missed the measured gap by 0.35 eV on average, and was usually too narrow.", "The remaining notes are on the crystal's structure and ground state.", "r²SCAN+rVV10 puts Cu's and Ag's filled d levels too high, so such a compound's gap is typically 0.6 to 1.1 eV too narrow, and can close."], "caution": "The crystal's structure or ground state is in some doubt; see the notes after the results.", "structure": {"cell": {"a": 5.887, "c": 10.25}, "sites": [["Ag", "2a", 0, 0, 0], ["Ga", "2b", 0, 0, 0.5], ["Ge", "2c", 0, 0.5, 0.25], ["Se", "8g", 0.2343, 0.2349, 0.3615]], "relaxed_in": "r²SCAN+rVV10", "starting_structure": "a calculated one from the Alexandria database"}, "values": {"refractive_index_at_long_wavelengths": 2.67, "electronic_permittivity": 7.14, "refractive_index_at_589_nm": 2.99, "refractive_index_at_589_nm_by_polarisation": {"across c": 3.0, "along c": 2.95}, "birefringence_at_long_wavelengths": 0.057, "birefringence_at_589_nm": 0.055, "abbe_number": null, "onset_of_direct_absorption_at_1_per_μm_eV": 2.32, "onset_above_band_gap_eV": 0.03, "onset_of_direct_absorption_at_10_per_μm_eV": 2.74, "direct_absorption_at_589_nm_per_μm": 0, "efficiency_of_an_ideal_solar_cell_0.5_μm_thick_by_direct_absorption_percent": 15.7}, "ground_state": {"method": "r²SCAN+rVV10", "program": "dft", "energy_above_hull_meV_per_atom": 8, "magnetic_order": "none"}, "notes_on_the_results": {"notes": ["Every transition is moved up by 0.59 eV, which makes the least direct gap 2.29 eV, as in HSE06. That is also its band gap.", "The transition across r²SCAN+rVV10's least direct gap, at Γ, is allowed: its Kane energy 2|p|²/m is 5.27 eV, as a mean over polarisations (7.9 across c and 0.00 along c). That is summed over the 2 transitions within about 0.03 eV of the lowest. Another strong transition lies only 0.10 eV higher, and isn't counted.", "Some polarisation reaches 1 per μm at 2.30 eV, and at 2.39 eV all of them do, a spread of 0.09 eV. By axis, it is first reached at 2.30 eV across c and 2.39 eV along c.", "Up to 9 eV, the mean ε₂, smoothed, has peaks of 5.2 at 2.9 eV, 8.1 at 4.2 eV and 11 at 5.7 eV.", "The mean index rises by 0.4008 from 656 to 486 nm, for an Abbe number of 5.0, which doesn't count, since the crystal absorbs at or near those wavelengths.", "Sunlight (AM1.5G) offers 9.1 mA/cm² above the band gap of 2.29 eV, of which a film 500 nm thick on a mirror, with no reflection at its front, absorbs 8.6. With only the radiative loss of a perfect absorber with that gap, a film's efficiency would be 15.7%.", "The remaining notes are on the crystal's structure and ground state.", "The crystal lies 8 meV per atom above another structure of this formula, one from our own calculations in space group I-4 too but with its atoms arranged differently."]}, "run_times": {"this_property": ["HSE06 single point with band energies (7 atoms, 4×4×4 k-mesh, bands at 2 k-points): 32 s on 16 vCPUs (AMD EPYC).", "r²SCAN+rVV10 single point with independent-particle optics, 2 runs (7 atoms, 5×5×5 k-mesh): 29 s (1 k-point for the optics, 13 empty bands) and 2.8 min (33 empty bands) on 4 vCPUs (AMD EPYC).", "Together these used 22 vCPU-minutes."]}}